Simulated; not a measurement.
{"property": "core-level binding energies and their shifts (XPS)", "surface": "bare TiN(100)", "species": "What this step leaves on the surface.", "step": "Further dissociation, on bare TiN(100): first TiCl₄ dissociates at its bond to Cl; and in this step the fragment gives Cl to the face", "equation": "TiCl₃* → TiCl₂* + Cl*", "notation": "A star marks what is bound to the surface.", "molecules": ["TiCl₄, titanium tetrachloride"], "structure_from": "r²SCAN+rVV10 in our DFT code relaxed it, after a search with a learned potential. In that functional the step's energy is +0.71 eV, where a negative one is downhill. That doesn't show that the step occurs, and the product may have lower forms.", "series": ["Core levels after a step on several surfaces: first TiCl₄ dissociates at its bond to Cl; and in this step the fragment gives Cl to the face, changing the surface", "Core levels after a step on bare TiN(100): first MCl₄ dissociates at its bond to Cl; and in this step the fragment gives Cl to the face, changing the central atom M", "Core levels after a step on bare TiN(100): first TiL₄ dissociates at its bond to L; and in this step the fragment gives L to the face, changing the ligand L", "Core levels after a step on bare TiN(100): TiCl₄ loses one Cl after another, the first as it arrives from the gas, changing the number of ligands already lost"], "slab": "The slab was cut from the bulk crystal, with 4 atomic layers. The lowest 2 are held at the bulk's places. Here its cell has 53 Ti, 52 N and 4 Cl in all, on 1.16 nm², which makes 0.86 of the added species per nm².", "definition": "A binding energy is the energy that takes one electron out of that atom's core shell, with the other electrons relaxed and the nuclei held, as in the main line of an X-ray photoelectron spectrum (XPS). It counts from the Fermi level. For a shift from a gas, the clean face's work function is added. A shift is this line less the other, so that a positive one is a higher binding energy. Its initial-state part is the change in the depth of the shell's Kohn–Sham level without a hole, and its final-state part is the rest, which is negative where the hole is better screened. Satellites, multiplets and vibrations are left out.", "method": "Plane-wave PAW DFT in VASP 6.6.1, in r²SCAN, RPBE and PBEsol, all on that one structure, with a cutoff of 450 eV, real-space projectors, Gaussian smearing of 0.15 eV, a Γ-centred 3×3 mesh, and the Coulomb kernel cut off across the vacuum. The PAW files are Ti_sv, N_GW and Cl_GW. Each energy is the difference of two self-consistent total energies, with and without the hole (ΔSCF). The hole is spherical and has no spin, and the rest of the core is frozen. The runs have no spin. The electron goes to the Fermi level. Our own classical correction, for a charge and its mirror image with the calculated dipole, takes out the repulsion of the hole's periodic images. Charges are Bader's, from critic2, and count the hole's own. They're only a rough guide to a shift, since a hole makes its atom's basin swell, and the border between two atoms of one element moves easily. So a species' gain of Bader electrons overstates what the hole draws from the slab, most of all where its atom is bonded to the surface. A bond here is a distance within about 0.4 Å of the sum of two covalent radii.", "scale": "The calculation gives only differences, so each functional is made to match one measured line of each element, which no shift depends on: Ti 2p3/2 at 453.8 eV from the Fermi level in titanium (as given by the X-Ray Data Booklet); Cl 2p3/2 at 207.39 eV in HCl gas (as given by Beach, 1985); N 1s at 405.52 eV in NH3 gas (as given by Jana and Herbert, 2023).", "known_errors": "Our lab check was on faces of metals, clean and with atoms or small molecules. r²SCAN missed 19 measured shifts of the substrate's own top atoms by 0.07 eV on average, or 20% of their mean size (RPBE by 0.06 eV and PBEsol by 0.06 eV), and by 0.1 at most, and had the right sign in 15 of the 15 of 0.2 eV or more. It missed 34 binding energies by 0.20 eV on average, or 0.05% (RPBE by 0.26 eV and PBEsol by 0.27 eV), and by 0.7 at most. In a change of those from one species or surface to another it missed by 0.29 eV, or 23% of the changes' mean size. That met our own marks. It had no case like this one, with such a species on this sort of substrate, so these values' errors may be larger. A transition metal's own line in a compound is less sure: r²SCAN missed 6 measured shifts of Ti, Cr, Fe and Co between gases by 0.45 eV on average, or 18% (HSE06 by 0.30 eV). The scale of Ti is set in a metallic crystal, and carries over to other materials less well. On such scales r²SCAN's binding energies of gases were off from measurements by -0.1 to +0.1 eV for Sn, -1.2 to -0.3 eV for Ti, -1.1 to -0.3 eV for Cr, +0.3 to +0.4 eV for Fe and +0.2 to +0.9 eV for Co (at most 0.3%), and no other element was tested. A distance between such a line and another element's has that error too, and shifts between like compounds should be surer. On the molecules by which we chose the PAW files, r²SCAN's shifts differed on average from those of all-electron PySCF, whose whole core relaxes, by 0.09 eV for Ti (3%; 3 molecules; 0.10 eV in the final-state part alone), 0.09 eV for Cl (3%; 7 molecules; 0.03 eV in the final-state part alone) and 0.04 eV for N (1%; 8 molecules; 0.02 eV in the final-state part alone). In tests on Al, Cu or Ru, a line moved by 0.02 eV on average and 0.07 at most with the holes twice as far apart, at the same coverage (6 holes, in PBEsol); by 0.01 eV on average and 0.02 at most with a finer k-mesh (6 holes, in PBEsol); by 0.04 eV on average and 0.14 at most with a cutoff of 600 eV and exact projectors (6 holes, in r²SCAN). At the top of a tall species the holes' distance moved one by 0.11 eV. No thicker slab of a metal was tested. No shift of a surface species from a free molecule was checked against measurements, and such a one also has the error of the face's vacuum level. The lines are for this coverage, and include the field of the species in the other cells. In three PBEsol tests outside metals, a quarter of the coverage moved a line by 0.14 to 0.37 eV, or 14 to 27% of the species' change to the vacuum level. A line also depends on its structure: bonds 0.02 Å shorter moved one molecule's Hf 4f by 0.22 eV.", "substrate": {"about": "Its own lines are of a hole in a supercell of 128 atoms of the bulk crystal, at the slab's calculated lattice. The scales' crystals have lattices of their own, so even a pure metal's line can differ a little from the one that sets its scale.", "binding_energy_eV": {"Ti 2p3/2": {"r²SCAN": 454.73, "RPBE": 454.75, "PBEsol": 454.76}, "N 1s": {"r²SCAN": 397.22, "RPBE": 397.22, "PBEsol": 397.43}}, "clean_face's_work_function_eV": {"r²SCAN": 2.71, "RPBE": 2.63, "PBEsol": 2.91}, "work_function_with_the_species_in_r²SCAN_eV": 4.59}, "lines": [{"line": "Ti 2p3/2", "atom": "Ti1", "which_is": "Ti in Cl2Ti, bonded to 2 Cl, and to N of the surface", "atoms_like_it_with_itself": 1, "bond_lengths_ang": {"Cl": [2.3, 2.3], "surface N": [1.88]}, "height_over_the_clean_face's_outermost_heavy_atom_ang": 1.9, "doubt": "So cases with and without spin compare poorly.", "binding_energy_eV": {"RPBE": 454.23, "PBEsol": 454.22}, "shifts": [{"from": "the substrate's own line", "eV": {"RPBE": -0.53, "PBEsol": -0.54}, "initial-state_part_in_r²SCAN_eV": -0.55, "final-state_part_in_r²SCAN_eV": 0.06}, {"from": "free TiCl4's Ti bonded to 4 Cl", "eV": {"RPBE": -7.74, "PBEsol": -7.43}, "initial-state_part_in_r²SCAN_eV": -4.47, "final-state_part_in_r²SCAN_eV": -3.54}], "in_r²SCAN": {"bader_charge_without_and_with_the_hole_e": [1.28, 1.02], "species'_gain_of_bader_electrons_with_the_hole": 1.21, "correction_for_the_hole's_images_already_included_eV": 0.0}}, {"line": "Cl 2p3/2", "atom": "Cl2", "which_is": "Cl, bonded to Ti of the surface", "atoms_like_it_with_itself": 2, "bond_lengths_ang": {"surface Ti": [2.31]}, "height_over_the_clean_face's_outermost_heavy_atom_ang": 2.4, "binding_energy_eV": {"r²SCAN": 197.94, "RPBE": 197.94, "PBEsol": 197.91}, "shifts": [{"from": "free TiCl4's Cl bonded to Ti", "eV": {"r²SCAN": -5.38, "RPBE": -5.35, "PBEsol": -5.21}, "initial-state_part_in_r²SCAN_eV": -3.35, "final-state_part_in_r²SCAN_eV": -2.03}], "in_r²SCAN": {"bader_charge_without_and_with_the_hole_e": [-0.66, 0.0], "correction_for_the_hole's_images_already_included_eV": -0.04}}, {"line": "Cl 2p3/2", "atom": "Cl3", "which_is": "Cl in Cl2Ti, bonded to Ti, and to Ti of the surface", "atoms_like_it_with_itself": 2, "bond_lengths_ang": {"Ti": [2.3], "surface Ti": [2.58]}, "height_over_the_clean_face's_outermost_heavy_atom_ang": 2.5, "binding_energy_eV": {"r²SCAN": 199.42, "RPBE": 199.37, "PBEsol": 199.37}, "shifts": [{"from": "free TiCl4's Cl bonded to Ti", "eV": {"r²SCAN": -3.9, "RPBE": -3.91, "PBEsol": -3.76}, "initial-state_part_in_r²SCAN_eV": -1.89, "final-state_part_in_r²SCAN_eV": -2.01}], "in_r²SCAN": {"bader_charge_without_and_with_the_hole_e": [-0.68, -0.05], "species'_gain_of_bader_electrons_with_the_hole": 0.66, "correction_for_the_hole's_images_already_included_eV": -0.03}}, {"line": "Ti 2p3/2", "atom": "Ti4", "which_is": "surface Ti bonded to 5 N, and to Cl of the species", "atoms_like_it_with_itself": 2, "bond_lengths_ang": {"N": [2.05, 2.09, 2.13, 2.13, 2.2], "species Cl": [2.58]}, "height_over_the_clean_face's_outermost_heavy_atom_ang": -0.1, "binding_energy_eV": {"r²SCAN": 454.85, "RPBE": 454.84, "PBEsol": 454.85}, "shifts": [{"from": "the substrate's own line", "eV": {"r²SCAN": 0.12, "RPBE": 0.09, "PBEsol": 0.09}, "initial-state_part_in_r²SCAN_eV": 0.18, "final-state_part_in_r²SCAN_eV": -0.06}], "in_r²SCAN": {"bader_charge_without_and_with_the_hole_e": [1.82, 1.44], "correction_for_the_hole's_images_already_included_eV": 0.0}}, {"line": "Ti 2p3/2", "atom": "Ti5", "which_is": "surface Ti bonded to 5 N, and to Cl of the species", "atoms_like_it_with_itself": 2, "bond_lengths_ang": {"N": [2.1, 2.12, 2.12, 2.16, 2.22], "species Cl": [2.31]}, "height_over_the_clean_face's_outermost_heavy_atom_ang": 0.1, "binding_energy_eV": {"r²SCAN": 455.32, "RPBE": 455.25, "PBEsol": 455.24}, "shifts": [{"from": "the substrate's own line", "eV": {"r²SCAN": 0.59, "RPBE": 0.5, "PBEsol": 0.48}, "initial-state_part_in_r²SCAN_eV": 0.65, "final-state_part_in_r²SCAN_eV": -0.06}], "in_r²SCAN": {"bader_charge_without_and_with_the_hole_e": [1.94, 1.56], "correction_for_the_hole's_images_already_included_eV": 0.0}}, {"line": "N 1s", "atom": "N6", "which_is": "surface N bonded to 5 Ti, and to Ti of the species", "atoms_like_it_with_itself": 1, "bond_lengths_ang": {"Ti": [2.05, 2.2, 2.2, 2.2, 2.2], "species Ti": [1.88]}, "height_over_the_clean_face's_outermost_heavy_atom_ang": 0.0, "binding_energy_eV": {"r²SCAN": 397.39, "RPBE": 397.39, "PBEsol": 397.6}, "shifts": [{"from": "the substrate's own line", "eV": {"r²SCAN": 0.17, "RPBE": 0.17, "PBEsol": 0.17}, "initial-state_part_in_r²SCAN_eV": 0.06, "final-state_part_in_r²SCAN_eV": 0.11}], "in_r²SCAN": {"bader_charge_without_and_with_the_hole_e": [-1.83, -1.52], "correction_for_the_hole's_images_already_included_eV": 0.0}}], "agreement_of_the_functionals": {"shifts_whose_sign_they_agree_on": 6, "shifts_whose_sign_they_disagree_on": 0, "other_shifts_within_0.1_eV_of_zero_in_one_or_more": 1, "their_mean_span": "0.16 eV, or 6% of the shifts' mean size"}, "clean_face's_top_atoms'_binding_energies_in_r²SCAN_eV": ["N bonded to 5 Ti, 0.0 Å deep: 396.83", "Ti bonded to 5 N, 0.2 Å deep: 454.80", "N bonded to 6 Ti, 2.2 Å deep: 397.44", "Ti bonded to 6 N, 2.2 Å deep: 454.55"], "structure": {"about": "In Å, with z along the outward normal. The atoms with lines are numbered, and the rest of the species and the slab's nearest atoms follow.", "cell_ang": [[10.77, 0.0, 0.0], [0.0, 10.77, 0.0], [0.0, 0.0, 19.0]], "atoms": ["Ti1 0.00 0.00 0.00", "Cl2 3.72 2.92 0.50", "Cl3 -0.43 2.17 0.62", "Ti4 0.43 -2.16 -1.96", "Ti5 -3.73 -2.93 -1.81", "N6 0.00 0.00 -1.88", "Cl -3.73 -2.92 0.50", "Cl 0.43 -2.17 0.62", "Ti 0.00 0.00 -3.93", "N 0.84 -4.17 -1.94", "N 0.41 -2.07 -4.05", "N -3.32 -4.99 -1.97", "N -5.81 -3.32 -1.97", "N -1.67 -2.50 -1.99", "N 2.51 -1.67 -1.95", "N -4.16 -0.82 -1.95", "Ti -2.16 -0.43 -1.98", "Ti -0.44 2.16 -1.96", "Ti 2.16 0.43 -1.98", "N -3.73 -2.90 -4.03", "Ti 3.73 2.93 -1.81", "Ti 0.82 -4.12 -4.07", "Ti 2.91 -3.73 -2.08", "Ti -1.26 -4.57 -2.07", "Ti -5.39 -5.39 -2.06", "Ti 2.47 -1.64 -4.08", "Ti -6.19 -1.27 -2.06", "Ti -1.67 -2.47 -4.07", "N 1.66 2.50 -1.99", "N -2.07 -0.41 -4.04", "N -0.41 2.07 -4.05", "N 2.07 0.41 -4.04"]}, "run_times": ["the ground state of a slab in VASP, in PBEsol and then RPBE and then r²SCAN (109 atoms): 2,851 s on 16 vCPUs (AMD EPYC).", "a core hole of a slab in VASP, in PBEsol and then RPBE and then r²SCAN, 6 runs (109 atoms): 2,293 to 4,256 s each on 16 vCPUs (AMD EPYC, Intel Xeon)."]}